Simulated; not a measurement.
{"formula": "MoS2", "space_group": "P6_3/mmc", "property": "point defect", "of": {"defect": "Cl on S's site"}, "method": {"name": "r²SCAN+rVV10 supercell at one k-point, searched from several starting structures in PBEsol, corrected for its size, and set against HSE06's band edges", "program": "VASP 6.6.1, with our DFT code for the band edges and the permittivity, our DFT code for the search for higher spins, and pydefect 0.10.1 for the correction", "known_error": "Twenty donors' levels were 0.15 eV from measured ones on average, but the seven deeper than 0.1 eV were 0.4 off and the worst 1.4; formation energies were 0.5 eV off for Schottky and Frenkel pairs, nearly all in halides, and a like calculation of neutral oxygen vacancies was 0.8 eV off."}, "notes": ["Charges from +1 to −1 were calculated, in a supercell of 54 atoms whose images lie 9.5 Å apart. There, at one mean-value k-point, away from Γ, VASP relaxed eleven defect structures with PBEsol, and then, with r²SCAN+rVV10, the best at each charge that the defect held. A relaxation stops, often at its first step in the second functional, once it is predicted to gain under 4 meV more in the first or 8 meV in the second, and that gain is counted. One that runs out of steps may have up to 50 meV left. The size correction (after Kumagai and Oba) uses a static permittivity of 4.2 to 13.5 by axis.", "Cl₂ is taken as no richer than at 1000 K and 1 bar, and all else is at 0 K.", "Only the nearest neighbours are listed, so longer bonds may be left out.", "The remaining notes are on the crystal's structure and ground state.", "A crystal with this formula and space group has been made, but this one began from another, predicted structure, and needn't have the same arrangement of atoms.", "The gap in r²SCAN+rVV10 is typically 20 to 30% too narrow, by our tests."], "caution": "Some of these results are doubtful; see the notes after them.", "values": {"host_band_gap_eV": 1.75, "stable_charges": [1, 0], "further_charges_may_be_stable": true, "transition_levels": [{"charges": "+1/0", "above_valence_band_eV": null, "below_conduction_band_eV": null}], "formation_energy_with_fermi_level_at_valence_band_top_eV": {"+1": 0.47, "0": null, "-1": 3.24}, "formation_energy_with_fermi_level_in_mid_gap_eV": 1.35, "growth_for_these_energies": {"favours_the_defect": "most", "chemical_potentials_from_elements_at_0_K_eV": {"Cl": -1.95, "S": -1.45}, "in_equilibrium_with": ["solid MoSCl from the Materials Project"]}, "unpaired_electrons": {"+1": 0, "0": 1}}, "structure": {"cell": {"a": 3.171, "c": 13.567}, "sites": [["Mo", "2c", "1/3", "2/3", 0.25], ["S", "4e", 0, 0, 0.1353]], "relaxed_in": "r²SCAN+rVV10", "starting_structure": "a calculated one from the Alexandria database"}, "ground_state": {"method": "r²SCAN+rVV10", "program": "our DFT code", "energy_above_hull_meV_per_atom": 24, "magnetic_order": "none"}, "notes_on_the_results": {"notes": ["The perfect crystal gains by a distortion that a defect or a carrier set off in another calculation, so it is probably unstable at 0 K, and these numbers are for the undistorted form.", "Aligned by the mean electrostatic potential, HSE06's valence-band top lies 0.28 eV below r²SCAN+rVV10's, and its conduction-band bottom 0.12 eV above r²SCAN+rVV10's, whose gap is 1.34 eV with the supercell's settings. Unless it is said below, a deep level stays put while those edges move, so its depth changes by that edge's shift.", "It isn't known whether the defect can turn negative.", "At a charge of +1, it has 3 Mo at 2.45 Å, where S had 3 Mo at 2.40 Å. At a charge of 0 the defect has the localised electron. 50% of its orbital is on one Mo, with 18% in all on two more Mo and 8% on one Cl nearby. The first Mo's 5 bonds to S, of 2.40 Å, change by between −0.03 and +0.01 Å, and its bond to Cl, of 2.46 Å, lengthens by 0.28 Å.", "Where a closed shell's last filled and first empty orbitals lay close in energy and were at least partly localised, our DFT code relaxed it in r²SCAN+rVV10 both without spin and as a triplet. For the charge of −1, where they lay 0.14 eV apart, the triplet was then relaxed in VASP too, and there it lies 0.10 eV lower than the closed shell, and so takes its place. So the spin at −1 is unsure in r²SCAN+rVV10. No state with opposed spins and no net moment was sought.", "The following capture's numbers are only for information, and aren't settled, since the energy of one of its two charges isn't. At a charge of 0 the defect can capture a hole from the valence-band top, which frees 0.91 eV. The atoms then move, by 1.8 amu^½ Å in mass-weighted distance, and give 0.26 eV to phonons, so the emission peaks at 0.64 eV. By the forces that set off that motion, the phonons' mean energy is 28 meV, and so the Huang–Rhys factor is 9.4. That makes the band 0.20 eV wide at half its height in the cold, and 0.29 eV at 300 K. The two states' parabolas cross 0.40 eV up, which is the classical barrier to capture without light. Any error in HSE06's gap passes into these energies.", "At a charge of 0 the electron is loosely trapped. In our tests such ones came out up to 1.1 eV deeper than in HSE06, so that charge's energy and levels aren't settled.", "These numbers aren't settled, and are only for information. With the Fermi level at the valence-band top, the formation energy came out at 1.38 eV at a charge of 0. A localised carrier's energy is from an orbital of the distorted cell without it, and moves with its band edge from r²SCAN to HSE06. Counted from the valence-band top, the runs put the level (+1/0) at 0.91 eV.", "The remaining notes are on the crystal's structure and ground state.", "The crystal lies 24 meV per atom above another structure of this formula, a measured one (COD 1531960) in space group P6_3/mmc too but with its atoms arranged differently."]}, "run_times": {"this_property": ["Our DFT code, r²SCAN single point, 2 runs (6 atoms): 5 s (98 k-points) and 6 s (432 k-points) on 4 vCPUs (AMD EPYC).", "Our DFT code, r²SCAN single point with band energies, 4 runs (6 atoms): from 4 s (98 k-points, bands at 16 k-points) to 6 s (98 k-points, bands at 67 k-points) on 4 vCPUs (AMD EPYC), summing to 20 s.", "Our DFT code, HSE06 single point with band energies (6 atoms, 162 k-points, bands at 1 k-point): 23 s on 16 vCPUs (AMD EPYC).", "Our DFT code, r²SCAN DFPT Γ-point phonons, permittivity and Born charges with their ground state (6 atoms, 162 k-points, further k-points of its own for the field's response): 35 s on 4 vCPUs (AMD EPYC).", "pydefect, finite-size charge corrections, 16 runs: 2 to 3 s each on 4 vCPUs, summing to 37 s.", "Our DFT code, r²SCAN+rVV10 relaxation of a supercell's atoms, to compare its spins, 2 runs (54 atoms, 1 k-point): 79 s (2 steps) and 3.8 min (spin-polarised, 3 steps) on 4 vCPUs (Intel Xeon).", "Its runs, timed or not, include those on the perfect crystal, and any on an element, but not those behind its hull of competing phases."]}}